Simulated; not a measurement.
{"formula": "CsBC3ClF9", "space_group": "P2_13", "property": "elastic stiffness", "method": {"name": "r²SCAN, from the stresses under strains of about 1% with the atoms relaxed, at 0 K", "program": "dft", "known_error": "In our tests of r²SCAN on semiconductors and insulators without moments, the bulk modulus was typically 6% from the measured one (167 crystals), and the shear modulus 4%, mostly too high (57)."}, "notes": ["The constants are the independent ones, in Voigt's notation.", "The first three moduli are a polycrystal's, as Hill's means of Reuss's and Voigt's bounds, and they give the sound speeds and the Debye temperature. The hydrostatic bulk modulus is a single crystal's, in the limit of zero pressure. The minimum conductivity is Cahill's estimate of what vibrations alone would carry in the same solid fully disordered, at high temperature, and isn't the crystal's.", "An elastically stable crystal can still have unstable vibrations.", "The remaining notes are on the crystal's structure and ground state.", "The gap of a halide in r²SCAN is typically 25 to 35% too narrow, by our tests."], "values": {"bulk_modulus_GPa": 9.4, "shear_modulus_GPa": 4.9, "young_modulus_GPa": 12.4, "poisson_ratio": 0.28, "elastically_stable": true, "elastic_constants_GPa": {"C11": 18.2, "C12": 5.0, "C44": 3.9}, "density_g_per_cm3": 2.81, "hydrostatic_bulk_modulus_GPa": 9.4, "bulk_modulus_bounds_GPa": [9.4, 9.4], "shear_modulus_bounds_GPa": [4.7, 5.0], "universal_anisotropy_index": 0.27, "bulk_over_shear_modulus": 1.93, "young_moduli_along_x_y_z_GPa": [16.0, 16.0, 16.0], "linear_compressibilities_along_x_y_z_per_TPa": [35.5, 35.5, 35.5], "longitudinal_sound_speed_km_per_s": 2.38, "transverse_sound_speed_km_per_s": 1.31, "mean_sound_speed_km_per_s": 1.46, "debye_temperature_K": 176, "minimum_lattice_thermal_conductivity_W_per_m_K": 0.45}, "structure": {"cell": {"a": 9.706}, "sites": [["Cs", "4a", 0.0551, 0.0551, 0.0551], ["B", "4a", 0.508, 0.508, 0.508], ["C", "12b", 0.0097, 0.9289, 0.6473], ["Cl", "4a", 0.6198, 0.6198, 0.6198], ["F", "12b", 0.0131, 0.7418, 0.9497], ["F", "12b", 0.0582, 0.3065, 0.8432], ["F", "12b", 0.0961, 0.1969, 0.3614]], "relaxed_in": "r²SCAN", "starting_structure": "a measured one from the Crystallography Open Database"}, "ground_state": {"method": "r²SCAN", "program": "dft", "energy_above_hull_meV_per_atom": 345, "magnetic_order": "none"}, "run_times": {"this_property": ["r²SCAN relaxation in a fixed cell for the elastic constants, 3 runs (60 atoms, 3×3×3 k-mesh): from 18 s (2 steps) to 1.9 min (5 steps) on 16 vCPUs (AMD EPYC), summing to 3.1 min."]}}